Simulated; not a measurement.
{"formula": "LiHg2IO6", "space_group": "R-3", "property": "effective masses", "method": {"name": "r²SCAN without spin–orbit coupling or phonons, as the bare bands' conductivity masses, averaged over each edge's carriers at 300 K", "program": "The DFT code and BoltzTraP2 26.3.1"}, "notes": ["A carrier's mass is the harmonic mean over directions.", "The distance to the next band is the least at one k-point, among the states within 0.1 eV of the edge.", "Spin–orbit coupling on its heavy atoms can change the masses markedly.", "The remaining notes are on the crystal's structure and ground state.", "The gap in r²SCAN is typically 20 to 30% too narrow, by our tests."], "caution": "Some of these results are doubtful; see the notes after them.", "values": {"electron_mass_mₑ": 0.31, "electron_masses_by_direction_mₑ": {"in the ab plane": 0.29, "along c": 0.35}, "electron_density_of_states_mass_mₑ": 0.31, "effective_density_of_conduction_states_at_300_K_per_cm3": 4.2e+18, "conduction_bottom_at": "Γ", "distance_to_the_next_conduction_band_eV": 2.1, "hole_mass_mₑ": 2.3, "hole_masses_by_direction_mₑ": {"in the ab plane": 2.0, "along c": 3.2}, "hole_density_of_states_mass_mₑ": 3.6, "effective_density_of_valence_states_at_300_K_per_cm3": 1.7e+20, "valence_top_at": "Γ", "distance_to_the_next_valence_band_eV": 0.0}, "structure": {"cell": {"a": 5.523, "c": 13.761}, "sites": [["Li", "3a", 0, 0, 0], ["Hg", "6c", 0, 0, 0.2506], ["I", "3b", 0, 0, 0.5], ["O", "18f", 0.0301, 0.418, 0.2462]], "relaxed_in": "r²SCAN", "starting_structure": "a calculated one from the Alexandria database"}, "ground_state": {"method": "r²SCAN", "program": "dft", "energy_above_hull_meV_per_atom": 0, "magnetic_order": "none"}, "notes_on_the_results": {"notes": ["Two bands meet at the valence top, to within 5 meV.", "The gap of these bands, 1.15 eV, is well under HSE06's with spin–orbit coupling, 2.10, so a light band's mass is probably too light."], "on_the_method": {"known_error": "These bands' gap is far from HSE06's, which our tests don't cover, and a light band's mass can then be off by a factor of two or more."}}, "run_times": {"this_property": ["r²SCAN single point with band energies, 4 runs (10 atoms, 4×4×4 k-mesh): from 12 s (bands at 74 k-points) to 24 s (bands at 165 k-points) on 4 vCPUs (Intel Xeon), summing to 63 s.", "r²SCAN single point with band energies, 2 runs (10 atoms, 4×4×4 k-mesh, bands at 320 k-points): 4 to 8 s each on 16 vCPUs.", "BoltzTraP2, band interpolation and Boltzmann transport (10 atoms, 3 bands, 393 irreducible k-points): 30 s on 4 vCPUs (AMD EPYC).", "Together these used 9.4 vCPU-minutes."]}}